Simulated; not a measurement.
{"formula": "Mg16ZrAl12", "space_group": "R3m", "property": "electric field gradients and quadrupole couplings", "method": {"name": "r²SCAN", "program": "dft", "known_error": "In our tests on 74 crystals, 83 quadrupole couplings of various elements lay typically 10% from the measured ones, and within 25% four times in five, though small ones can be far off."}, "notes": ["The gradients are for atoms at rest. Vzz is the tensor's principal value of largest size. A coupling is the size of eQVzz/h, for the isotope's tabulated quadrupole moment Q (Stone, IAEA, INDC(NDS)-0833, 2021). A site's number counts its element's sites in the structure's order."], "caution": "Some of these results are doubtful; see the notes after them.", "values": {"sites": {"Mg1": {"Vzz_1e21_V_per_m2": -0.71, "asymmetry": 0.0, "isotope": "25Mg", "quadrupole_coupling_size_MHz": 3.42, "highest_NQR_line_MHz": 1.03}, "Mg2": {"Vzz_1e21_V_per_m2": -1.27, "asymmetry": 0.42, "isotope": "25Mg", "quadrupole_coupling_size_MHz": 6.09, "highest_NQR_line_MHz": 1.77}, "Mg3": {"Vzz_1e21_V_per_m2": -0.36, "asymmetry": 0.01, "isotope": "25Mg", "quadrupole_coupling_size_MHz": 1.74, "highest_NQR_line_MHz": 0.522}, "Mg4": {"Vzz_1e21_V_per_m2": -0.37, "asymmetry": 0.35, "isotope": "25Mg", "quadrupole_coupling_size_MHz": 1.76, "highest_NQR_line_MHz": 0.515}, "Mg5": {"Vzz_1e21_V_per_m2": 0.5, "asymmetry": 0.28, "isotope": "25Mg", "quadrupole_coupling_size_MHz": 2.43, "highest_NQR_line_MHz": 0.717}, "Zr": {"Vzz_1e21_V_per_m2": -0.68, "asymmetry": 0.0, "isotope": "91Zr", "quadrupole_coupling_size_MHz": 2.91, "highest_NQR_line_MHz": 0.873}, "Al1": {"Vzz_1e21_V_per_m2": -0.49, "asymmetry": 0.98, "isotope": "27Al", "quadrupole_coupling_size_MHz": 1.75, "highest_NQR_line_MHz": 0.463}, "Al2": {"Vzz_1e21_V_per_m2": -0.99, "asymmetry": 0.5, "Vzz_axis": "at 16° to its shortest bond (to Al)", "isotope": "27Al", "quadrupole_coupling_size_MHz": 3.51, "highest_NQR_line_MHz": 1.01}, "Al3": {"Vzz_1e21_V_per_m2": -0.76, "asymmetry": 0.24, "Vzz_axis": "towards a neighbouring Mg", "isotope": "27Al", "quadrupole_coupling_size_MHz": 2.7, "highest_NQR_line_MHz": 0.801}}}, "structure": {"cell": {"a": 14.95, "c": 8.775}, "sites": [["Mg", "3a", 0, 0, 0], ["Mg", "9b", 0.1086, 0.8914, 0.4938], ["Mg", "9b", 0.1133, 0.8867, 0.8795], ["Mg", "9b", 0.199, 0.801, 0.1144], ["Mg", "18c", 0.0327, 0.3604, 0.359], ["Zr", "3a", 0, 0, 0.3676], ["Al", "9b", 0.2119, 0.7881, 0.595], ["Al", "9b", 0.2728, 0.7272, 0.35], ["Al", "18c", 0.0013, 0.1799, 0.1845]], "relaxed_in": "r²SCAN", "starting_structure": "a calculated one from the Materials Project"}, "ground_state": {"method": "r²SCAN", "program": "dft", "energy_above_hull_meV_per_atom": 36, "magnetic_order": "none"}, "notes_on_the_results": {"notes": ["By Löwdin's projections, Al1's p orbital along the axis of Vzz holds 1.06 electrons, and the two across it 1.01 each on average; Al2's p orbital along the axis of Vzz holds 0.99 electrons, and the two across it 1.02 each on average; Al3's p orbital along the axis of Vzz holds 1.06 electrons, and the two across it 0.99 each on average. These counts move charge from anions to cations, so they compare only between sites with like neighbours, and to about 0.03 electron. In our tests an imbalance of under 0.2 electron followed the gradient poorly.", "At Mg1, Mg2, Mg3, Mg4, Mg5 and Zr, a coarser mesh of k-points may change the gradient by up to a quarter, or by 0.04 × 10²¹ V/m² where it is small.", "Where the asymmetry is near 1, Vzz's sign and axis say little.", "The remaining notes are on the crystal's structure and ground state.", "Learned potentials relaxed some other structures of this formula and put them higher, and DFT didn't calculate them, so one may still be lower."]}, "run_times": {"this_property": ["r²SCAN single point with electric field gradients, 2 runs (29 atoms): 19 s (6×6×6 k-mesh) and 20 s (5×5×5 k-mesh) on 16 vCPUs (AMD EPYC).", "r²SCAN single point (29 atoms, 6×6×6 k-mesh): 33 s on 16 vCPUs (AMD EPYC).", "Together these used 19 vCPU-minutes."]}}